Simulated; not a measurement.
{"formula": "KBr", "space_group": "Fm-3m", "property": "a first look at the phonon spectrum and its stability", "method": {"name": "harmonic phonons in a learned potential, starting from the crystal as relaxed in r²SCAN+rVV10", "program": "the learned potential PET-OMat", "settings": {"potential": "PET-OMat"}, "run_in": "PET-OMat", "by_quantity": ["standard entropy: PET-OMat, harmonic, on a structure that the potential relaxed and DFT didn't, at 298 K", "heat capacity: PET-OMat, harmonic, at constant volume, on a structure that the potential relaxed and DFT didn't, at 298 K", "highest phonon at Γ without LO–TO splitting: PET-OMat, harmonic, on a structure that the potential relaxed and DFT didn't"], "in_general": "The potential, and not DFT, relaxes the crystal. Force constants come from moving each atom in a supercell. A potential has no electric fields or spins, so the LO–TO splitting is missing. In PET-MAD, 14 of 217 non-magnetic crystals known at room temperature have imaginary modes, and nine in ten of the stable ones' entropies lie within 8% of measured ones (CRC Handbook; Robie and Hemingway, 1995). The potential gives the forces, and no DFT is run. Our own scripts relax the crystal, and find the force constants and frequencies at the calculated wavevectors. phonopy interpolates, and the scripts sum over its modes."}, "notes": ["Dispersion: every mode's frequency in cm⁻¹ along three lines from Γ, in the reciprocal axes of the conventional cell, up to the wave that doubles the primitive cell. A point with * is interpolated."], "structure": {"cell": {"a": 6.54}, "sites": [["K", "4a", 0, 0, 0], ["Br", "4b", 0.5, 0.5, 0.5]], "relaxed_in": "r²SCAN+rVV10", "starting_structure": "a measured one from the Crystallography Open Database"}, "values": {"has_no_imaginary_phonon_by_a_learned_potential": true, "lowest_optical_phonon_at_Γ_(negative_if_imaginary)_by_a_learned_potential_in_cm⁻¹": 100, "highest_phonon_at_Γ_without_the_LO_shift_by_a_learned_potential_in_cm⁻¹": 100, "lowest_phonon_among_the_waves_that_double_the_cell_(negative_if_imaginary)_by_a_learned_potential_in_cm⁻¹": 41, "most_imaginary_phonon_(negative_or_0_if_there_is_none)_by_a_learned_potential_in_cm⁻¹": 0, "top_of_the_phonon_spectrum_by_a_learned_potential_in_cm⁻¹": 146, "mean_phonon_frequency_by_a_learned_potential_in_cm⁻¹": 82, "ratio_of_the_lowest_phonon_gap's_upper_edge_to_its_lower_(1_if_there_is_no_gap)_by_a_learned_potential": 1, "zero-point_energy_by_a_learned_potential_in_meV_per_atom": 15.2, "vibrational_entropy_at_298_K_by_a_learned_potential_in_J/(K·mol_of_atoms)": 50.1, "harmonic_heat_capacity_at_298_K_by_a_learned_potential_in_J/(K·mol_of_atoms)": 24.6}, "notes_on_the_results": {"notes": ["Harmonic phonons in the learned potential PET-OMat, which learned PBE, from moving each atom in a supercell at least 23 Å across. The potential itself relaxed the crystal, to 37.81 Å³ per atom (8% more than in r²SCAN+rVV10), and every value here is for that structure, which DFT didn't relax. The potential has no electric fields, so a polar insulator's LO–TO splitting is missing, and the top of its spectrum may be too low.", "Structure as PET-OMat, and not DFT, relaxed it: {\"group\": \"Fm-3m\", \"cell\": {\"a\": 6.713}, \"sites\": [[\"K\", \"4a\", 0, 0, 0], [\"Br\", \"4b\", 0.5, 0.5, 0.5]]} Neighbours: K has 6 Br at 3.36 Å [KBr₆ octahedron]. Br has 6 K at 3.36 Å.", "Stability: no mode is imaginary at the wavevectors that were calculated, and the interpolation finds none between them, though it can miss a weak instability to a uniform strain.", "At Γ the optical modes are at 100 (×3) cm⁻¹. The whole spectrum's top is 146 cm⁻¹.", "On the zone's boundary, where a wave doubles the cell, the lowest mode at each point is 41 cm⁻¹ at X and 62 cm⁻¹ at L. The softest has 71% of its kinetic energy on Br and 29% on K, and moves the atoms mostly across the wavevector.", "The spectrum has no gap wider than 6 cm⁻¹.", "The mean frequency is 82 cm⁻¹. By element it is 95 for K and 68 for Br. At 298 K the root-mean-square displacement along one axis is 0.179 Å for K and 0.173 Å for Br.", "The zero-point energy is 15.2 meV per atom, and the vibrational free energy, with it, is −77 meV per atom at 298 K, −263 at 600 K and −571 at 1000 K. At 298 K the entropy is 50.1 and the heat capacity at constant volume 24.6 J/(K·mol of atoms), which is 99% of 3R. These leave out anharmonicity, thermal expansion and any part of the electrons or spins.", "Along (ζ, 0, 0), ζ = 0: 0 (×3), 100 (×3); ζ = 1/4*: 21 (×2), 39, 102 (×2), 126; ζ = 1/2: 30 (×2), 72, 101 (×2), 124; ζ = 3/4*: 39 (×2), 81, 102 (×2), 108; ζ = 1: 41 (×2), 72, 103 (×2), 109.", "Along (ζ, ζ, 0), ζ = 0: as above; ζ = 1/4: 25, 37, 49, 94, 101, 143; ζ = 1/2: 48, 62, 79, 85, 104, 123; ζ = 3/4: 52, 65, 67, 96, 107, 108; ζ = 1: 41 (×2), 72, 103 (×2), 109.", "Along (ζ, ζ, ζ), ζ = 0: as above; ζ = 1/8*: 22 (×2), 30, 99 (×2), 127; ζ = 1/4*: 41 (×2), 54, 96 (×2), 146; ζ = 3/8*: 55 (×2), 79, 89 (×2), 136; ζ = 1/2: 62 (×2), 85 (×2), 88, 132."]}, "run_times": {"this_calculation": ["The learned potential PET-OMat, relaxation, and finite-displacement phonons in a supercell (256 atoms, 12 displacements): 17 s on 4 vCPUs (AMD EPYC).", "phonopy, phonon spectrum and thermal properties from given force constants (2 atoms): 2 s on 4 vCPUs (AMD EPYC).", "phonopy, phonon dispersion from given force constants (2 atoms): 2 s on 4 vCPUs (AMD EPYC).", "Together these used 84 vCPU-seconds."]}}